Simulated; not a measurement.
{"what": "Modifying a surface, as before an etch: S replaced by F, on a monolayer of WS₂", "coverage": "4 exchanges in the cell, which is 2.9 per nm², or 1/4 for each (1×1) cell of the unreconstructed face", "series": "The coverage changes, through 2, 4, 8, 12 and 16 in the cell.", "method": "Plane-wave PAW DFT in our DFT code, with a smooth cutoff centred on 570 eV, a Γ-centred 3×3 mesh, a dipole correction, and Gaussian smearing of 0.02 eV, extrapolated to zero. Slabs and gases were relaxed in r²SCAN+rVV10. RPBE, rev-vdW-DF2 and HSE06 are single points on the r²SCAN+rVV10 structures and lattice, and of those only rev-vdW-DF2 has dispersion. The cell keeps the untreated lattice, so a modified layer can be strained. Energies have no zero-point, thermal or spin–orbit terms, and none is a barrier. Each slab's energy had a search for lower electronic states, spin-polarised ones included (a lighter one in HSE06). Each gas is the lowest of a few shapes, in each functional's own lowest spin, which needn't be the measured ground state.", "starting_surface": "W₁₆S₃₂, over 139.3 Å². The sheet has the bulk crystal's lattice, and its lowest plane of atoms is held.", "search": "Basin hopping with short anneals, on the learned potential PET-MAD-S (1.6), which has no spin, tried 5,678 structures, with the added atoms on the surface, in its bonds and beneath it. The lowest structures on like materials were also tried here, first on a learned potential. The surface's own atoms could move, but none was added or lost beyond the exchange, which fixes only the net composition. A structure didn't count if a molecule had come off, if two like added atoms had bonded, if one lay among the held atoms, or if it stood over 6 Å above the starting top. DFT calculated 16 of them and relaxed 5, with PET-MAD-S choosing the optimiser's steps. DFT ranked them without spin, apart from the few that had a search for lower states, and then tried 1 of the others again with spin. The lowest in this cell needn't be the real surface's form, nor one that it can reach.", "known_errors": "This surface's values haven't been checked against measurements. On elemental metals, r²SCAN+rVV10 overbound 14 measured adatoms by a mean 12% of their bonds (0.41 eV), and RPBE erred by 5%. Against nine measured enthalpies of reactions among main-group gases, the bare electronic energies were off by a mean 2% (0.16 eV) in r²SCAN+rVV10, 8% in RPBE, 5% in rev-vdW-DF2 and 2% in HSE06. Against four of tungsten's fluorides, which also lack spin–orbit coupling, r²SCAN+rVV10 overbound by a mean 7% (0.9 eV). Removal energies haven't been checked against measurements, and aren't etch rates. They can jump by several eV between coverages, with how well the hole heals. Of about 1,600 whose remaining atoms another calculation also reached, a fifth were over 10% lower with the rest in its lowest known form. RPBE's removal energies can be far below the others'. In one test each on Si, TiN and HfO₂, relaxing the slabs in RPBE at its own volume raised them by 1, 5 and 19% (up to 0.65 eV), which closed under a fifth of that difference. A second search, twice as hard and from another seed, ended over 0.05 eV a cell above or below the first in 3 of 78 plain overlayers, and in 33 of 76 rebuilt layers. Those 33 differed by a median 3% of the mean reaction energy (0.04 eV), and four by over 10%. On the same structures and one k-point, VASP differed from our DFT code by a mean 0.7% in both 173 reaction energies (0.01 eV) and 100 removal energies (0.03 eV).", "lowest_structure_in_r²SCAN+rVV10": "The added atoms lie on the surface, and break none of its back bonds.", "reaction_energies_eV (negative is downhill)": [{"reaction": "S(surface) + HF(g) + 1/2 H₂(g) → F(surface) + H₂S(g)", "mean_from_the_starting_surface": {"r²SCAN+rVV10": 2.18, "RPBE": 2.01, "rev-vdW-DF2": 2.27, "HSE06": 2.37}, "methods_on_its_sign": "they agree", "mean_from_2_to_4_in_the_cell": {"r²SCAN+rVV10": 1.92, "RPBE": 1.74, "rev-vdW-DF2": 2.02, "HSE06": 2.1}}, {"reaction": "S(surface) + 1/2 F₂(g) → F(surface) + 1/2 S₂(g)", "mean_from_the_starting_surface": {"r²SCAN+rVV10": 0.18, "RPBE": 0.07, "rev-vdW-DF2": 0.32, "HSE06": 0.41}, "methods_on_its_sign": "they agree"}], "taking_off_an_atom": {"about": "The energy to take one atom of the surface into the gas, alone or with ligands from within 5 Å. PET-MAD-S ranked up to 12 unlike atoms that have enough within that reach, mostly with only their own and the nearest others, and DFT relaxed what the easiest of those left behind. That had no further search, so each value is an upper bound on its reaction's energy in this cell. A lone atom was taken from a modified site. Bonds and moves are net changes, since a like atom can drop into the hole. Only these products were tried.", "from_the_starting_surface": [{"leaves_as": "S(g)", "its_unpaired_electrons_in_r²SCAN+rVV10": 2, "energy_eV": {"r²SCAN+rVV10": 6.28, "RPBE": 5.3, "rev-vdW-DF2": 6.19, "HSE06": 6.06}, "methods_on_the_sign": "they agree", "bonds_cut": {"W–S": 3}, "atoms_tried": 1, "largest_move_of_the_rest_Å": 0.06}]}, "the_modified_layer": {"about": "All in r²SCAN+rVV10, as means over each group. For the surface's own atoms, two numbers are the values before and after the modification. Bonds are judged by distance. A back bond joins two of the starting surface's atoms, other than H and terminal groups, and counts as broken once it's 25% longer or another atom has gone into it. ICOHP (more negative for a stronger covalent bond, and not a bond energy) and the bond order ICOBI come from our DFT code's own, still provisional projection, and compare only between bonds of the same elements. Bader's charges are left out where their basins are in doubt. Löwdin's depend on the projection, and show only trends.", "added_atoms": [{"atoms": "3 F, bonded to 3 W", "height_over_those_Å": 1.26, "Bader_charge_e": -0.72, "Löwdin_charge_e": -0.45, "F–W": {"length_Å": 2.273, "range_Å": [2.12, 2.55], "ICOHP_eV": -2.06, "ICOBI": 0.23}}, {"atoms": "1 F, bonded to 1 W", "height_over_those_Å": 1.87, "Bader_charge_e": -0.65, "Löwdin_charge_e": -0.43, "F–W": {"length_Å": 1.89, "ICOHP_eV": -5.9, "ICOBI": 0.69}}], "lowest_and_highest_added_atom_over_the_starting_top_Å": [-0.38, 0.36], "mean_distance_to_the_nearest_like_added_atom_Å": {"F": 2.64}, "the_surface's_atoms": [{"atoms": "5 W, bonded to 1 F of the added atoms", "rise_Å": -0.02, "Bader_charge_e": [1.46, 1.48], "change_of_Löwdin_charge_e": 0.12, "back_bonds_an_atom": {"before": 6.0, "kept": 4.8, "lost_in_the_exchange": 1.2}, "kept_back_bonds": {"to": "S", "length_Å": [2.406, 2.394], "ICOHP_eV": [-3.75, -3.88], "ICOBI": [0.654, 0.685]}}, {"atoms": "1 W, bonded to 2 F of the added atoms", "rise_Å": -0.02, "Bader_charge_e": [1.46, 1.55], "change_of_Löwdin_charge_e": 0.25, "back_bonds_an_atom": {"before": 6.0, "kept": 4.0, "lost_in_the_exchange": 2.0}, "kept_back_bonds": {"to": "S", "length_Å": [2.407, 2.393], "ICOHP_eV": [-3.75, -3.92], "ICOBI": [0.654, 0.706]}}, {"atoms": "1 W, bonded to 3 F of the added atoms", "rise_Å": 0.05, "Bader_charge_e": [1.46, 1.46], "change_of_Löwdin_charge_e": 0.3, "back_bonds_an_atom": {"before": 6.0, "kept": 3.0, "lost_in_the_exchange": 3.0}, "kept_back_bonds": {"to": "S", "length_Å": [2.406, 2.458], "ICOHP_eV": [-3.75, -3.62], "ICOBI": [0.654, 0.675]}}], "broken_back_bonds_in_the_cell": 0}, "levels_eV": {"about": "The edges are the highest filled and lowest empty levels on the mesh, from the vacuum over the top face.", "edges": {"r²SCAN+rVV10": {"before": {"whole_slab": [-5.95, -3.98]}, "after": {"whole_slab": [-5.13, -4.42]}}, "HSE06": {"before": {"whole_slab": [-6.12, -3.79]}, "after": {"whole_slab": [-5.36, -4.2]}}}, "rise_of_the_vacuum_level_over_the_held_atoms'_potential": {"r²SCAN+rVV10": 0.17, "RPBE": 0.16, "rev-vdW-DF2": 0.16, "HSE06": 0.19}}, "other_structures": {"others_that_r²SCAN+rVV10_relaxed_to_within_0.01_to_0.2_eV_a_cell": 1, "some_with_other_sites_or_bonds (which needn't be the next lowest)": [{"r²SCAN+rVV10_energy_above_this_one_eV_a_cell": 0.99, "added_atoms": "3 F bonded to 2 W; 1 F bonded to 3 W. Broken bonds of the surface's own: 2. New ones: 1."}]}, "structure": {"about": "Relaxed in r²SCAN+rVV10, in Cartesian Å, and without its 0 deepest atoms.", "cell": [[12.682, 0.0, 0.0], [-6.341, 10.983, 0.0], [0.0, 0.0, 23.0]], "added": ["F 9.73 2.33 5.50", "F 11.43 0.68 4.90", "F -0.03 3.60 4.82", "F 7.83 0.84 4.76"], "others": ["S 6.36 9.14 5.15", "S 3.15 3.66 5.14", "S 4.77 6.40 5.14", "S 1.58 6.38 5.14", "S 1.56 0.94 5.14", "S 7.97 6.34 5.14", "S 0.01 9.15 5.14", "S -1.61 6.29 5.14", "S 3.17 9.21 5.14", "S -3.16 9.14 5.13", "S 6.44 3.62 5.13", "S 4.79 0.92 5.13", "W 9.75 2.09 3.62", "W 3.17 7.33 3.59", "W 0.00 7.30 3.59", "W 4.77 4.57 3.58", "W 6.36 7.32 3.58", "W 3.17 1.84 3.58", "W -3.17 7.30 3.58", "W -1.58 10.07 3.58", "W -4.76 10.07 3.58", "W 4.78 10.04 3.57", "W 1.59 4.57 3.56", "W 1.58 10.06 3.55", "W 0.01 1.79 3.55", "W 6.34 1.84 3.53", "W -1.66 4.55 3.52", "W 7.96 4.57 3.52", "S 7.93 0.92 2.01", "S 7.93 6.41 2.01", "S 9.51 3.66 2.01", "S 6.34 3.66 2.01", "S 4.76 6.41 2.01", "S -1.58 6.41 2.01", "S 3.17 9.15 2.01", "S 0.00 9.15 2.01", "S 1.59 6.41 2.01", "S -3.17 9.15 2.01", "S 11.10 0.92 2.01", "S 6.34 9.15 2.01", "S 0.00 3.66 2.01", "S 3.17 3.66 2.01", "S 4.76 0.92 2.01", "S 1.59 0.92 2.00"]}, "beyond_DFT": {"method": "The RPA is exact exchange and the random-phase approximation's correlation on PBEsol's orbitals, in our DFT code, as single points without spin on the r²SCAN+rVV10 structures, and rSE adds renormalised single excitations. The slabs have one shifted k-point, or 2×2 where that needed a large correction, and 10 Å or more of vacuum, and the response a cutoff of 200 eV, with our DFT code's own corrections for the mesh and that cutoff. A 2×2 mesh moved three such energies by at most 2%, and six with large corrections by 1 to 22% (about 0.02 eV at most). 400 eV moved three on Si(100) by about 1%. These values haven't been checked against measurements.", "k_mesh": "1×1", "reaction": "S(surface) + HF(g) + 1/2 H₂(g) → F(surface) + H₂S(g)", "mean_from_the_starting_surface_eV": {"RPA": 2.52, "RPA+rSE": 2.03}}, "run_times": ["r²SCAN+rVV10 relaxation of the starting surface in our DFT code, with other functionals' single points (48 atoms): 1,010 s on 16 vCPUs (AMD EPYC 9755).", "r²SCAN+rVV10 relaxations of a gas in our DFT code, with other functionals' single points, 6 runs (1 to 3 atoms): 29 to 1,851 s each on 8 vCPUs (AMD EPYC).", "relaxations with the treatment undone, on the learned potential PET-MAD-S (1.6): 60 s on 16 vCPUs (AMD EPYC 9755).", "r²SCAN+rVV10 relaxations of the surfaces that products leave behind, in our DFT code, with other functionals' single points (47 atoms): 1,300 s on 16 vCPUs (Intel Xeon 6975P-C).", "HSE06 single points in our DFT code, from r²SCAN+rVV10's states, 2 runs (47 to 48 atoms): 56 to 69 s each on one H100.", "basin hopping on the learned potential PET-MAD-S (1.6), 2 runs (48 atoms): 1,962 to 2,039 s each on 16 vCPUs (AMD EPYC 9755).", "r²SCAN+rVV10 relaxations of a coverage's candidates in our DFT code, with other functionals' single points, 2 runs (48 atoms): 1,913 to 8,862 s each on 16 vCPUs (AMD EPYC 9755).", "relaxations with a learned potential, and not DFT (48 atoms): 1 s on one shared H100.", "a look for atoms to remove, on the learned potential PET-MAD-S (1.6): 1 s on 16 vCPUs (AMD EPYC 9755).", "the RPA on PBEsol's orbitals, in our DFT code, 4 runs (2 to 48 atoms): 11 to 35 s each on one H100.", "the RPA on PBEsol's orbitals, in our DFT code (2 atoms): 10 s on one H200."]}